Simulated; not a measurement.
{"formula": "Pb5ZrTi4O15", "space_group": "Cmm2", "property": "point defect", "of": {"defect": "interstitial H"}, "method": {"name": "r²SCAN supercell at one k-point, searched from several starting structures in PBEsol, corrected for its size, and set against HSE06's band edges", "program": "VASP 6.6.1, with our DFT code for the band edges and the permittivity, and pydefect 0.10.1 for the correction", "known_error": "Hydrogen's levels were 0.07 eV from measured ones on average in eight semiconductors, though in wide gaps it came out deep where a shallow state is also seen; formation energies were 0.5 eV off for Schottky and Frenkel pairs, nearly all in halides, and a like calculation of neutral oxygen vacancies was 0.8 eV off."}, "notes": ["Charges from +1 to −1 were calculated, in a supercell of 100 atoms whose images lie 10.4 Å apart. There, at one mean-value k-point, away from Γ, VASP relaxed twelve defect structures with PBEsol, and then, with r²SCAN, the best at each charge that the defect held. A relaxation stops, often at its first step in the second functional, once it is predicted to gain under 4 meV more in the first or 8 meV in the second, and that gain is counted. One that runs out of steps may have up to 50 meV left. The size correction (after Kumagai and Oba) uses a static permittivity of 19 to 84 by axis.", "Only its likeliest places were calculated, so a lower one may have been missed. Only the nearest neighbours are listed, so longer bonds may be left out. In such a compound of Pb and Ti, HSE06's gap may be too wide as well as too narrow, and the levels' depths err with it. The edges' error also passes into the formation energies of charged states, and of those with a shallow or localised carrier.", "The remaining notes are on the crystal's structure and ground state.", "The gap in r²SCAN is typically 20 to 30% too narrow, by our tests."], "caution": "Some of these results are doubtful; see the notes after them.", "values": {"host_band_gap_eV": 3.21, "stable_charges": [1, -1], "transition_levels": [{"charges": "+1/-1", "above_valence_band_eV": 2.75, "below_conduction_band_eV": 0.46}], "formation_energy_with_fermi_level_at_valence_band_top_eV": {"+1": -0.75, "-1": 4.75}, "formation_energy_with_fermi_level_in_mid_gap_eV": 0.86, "growth_for_these_energies": {"favours_the_defect": "most", "chemical_potentials_from_elements_at_0_K_eV": {"H": -0.71}, "in_equilibrium_with": ["H₂ gas at 1000 K and 1 bar"]}}, "structure": {"cell": {"a": 5.526, "b": 27.645, "c": 4.381}, "sites": [["Pb", "2a", 0, 0, 0], ["Pb", "4e", 0, 0.2004, -0.0056], ["Pb", "4e", 0, 0.3974, 0.9962], ["Zr", "2b", 0, 0.5, 0.4433], ["Ti", "4e", 0, 0.1025, 0.4478], ["Ti", "4e", 0, 0.2991, 0.4461], ["O", "2b", 0, 0.5, 0.8924], ["O", "4c", 0.25, 0.25, 0.3507], ["O", "4e", 0, 0.103, 0.8459], ["O", "4e", 0, 0.2997, 0.8443], ["O", "8f", 0.2403, 0.0529, 0.3517], ["O", "8f", 0.2484, 0.3485, 0.3477]], "relaxed_in": "r²SCAN", "starting_structure": "a calculated one from the Materials Project"}, "ground_state": {"method": "r²SCAN", "program": "our DFT code", "energy_above_hull_meV_per_atom": 10, "magnetic_order": "none"}, "notes_on_the_results": {"notes": ["Aligned by the mean electrostatic potential, HSE06's valence-band top lies 0.38 eV below r²SCAN's, and its conduction-band bottom 0.53 eV above r²SCAN's, whose gap is 2.29 eV with the supercell's settings. These values leave out spin–orbit coupling, which narrows the ground state's gap by 0.03 eV. Unless it is said below, a deep level stays put while those edges move, so its depth changes by that edge's shift.", "The level (+1/−1) takes more than one electron at once (negative U), and there the charge 0 lies 0.43 eV higher with its electron self-trapped (and its self-interaction taken out).", "At a charge of +1, it has 1 O at 0.97 Å. At a charge of −1, it has 1 Zr at 1.95 Å, 1 Pb at 2.02 Å and 2 O at 2.16 Å.", "These further numbers aren't settled. The distortion that traps the electron costs 0.33 eV, so that its light would peak at 2.85 eV.", "With the Fermi level at the valence-band top, the formation energy is 2.43 eV at a charge of 0. By these runs that charge is never stable.", "H₂ is taken as no richer than at 1000 K and 1 bar, and all else is at 0 K. Steam and hydrogen's other gaseous compounds are counted only as solids at 0 K, so in a crystal that hydrogen reduces easily the true formation energy is higher. With the Fermi level less than 0.75 eV above the valence-band top its energy is below zero, so it would form until it had pushed the Fermi level back."]}, "run_times": {"this_property": ["Our DFT code, r²SCAN single point (25 atoms, 30 k-points): 22 s on 4 vCPUs (AMD EPYC).", "Our DFT code, HSE06 single point with band energies (25 atoms, 30 k-points, bands at 4 k-points): 4.1 min on 16 vCPUs (AMD EPYC).", "Our DFT code, r²SCAN single point with band energies (25 atoms, 72 k-points, bands at 4 k-points): 44 s on 4 vCPUs (AMD EPYC).", "Our DFT code, r²SCAN DFPT Γ-point phonons, permittivity and Born charges with their ground state (25 atoms, 30 k-points, further k-points of its own for the field's response): 2.4 min on 16 vCPUs (AMD EPYC).", "Our DFT code, r²SCAN DFPT Γ-point phonons with their ground state (25 atoms, 100 k-points): 3.1 min on 16 vCPUs (AMD EPYC).", "pydefect, finite-size charge corrections, 18 runs: 2 to 4 s each on 4 vCPUs, summing to 50 s.", "Its runs, timed or not, include those on the perfect crystal, and any on an element, but not those behind its hull of competing phases."]}}